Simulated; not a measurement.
{"formula": "ZnAlVO4", "space_group": "Imma", "property": "band gap", "method": {"name": "HSE06, without phonons or spin–orbit coupling", "program": "dft", "known_error": "In our tests on seven magnetic oxides of Ti or V, HSE06's gap was 0.9 to 2.2 eV wider than the measured one."}, "notes": ["Whether the gap is direct is judged in the zone of the magnetic cell, which is twice as large as the crystal's primitive cell and folds its bands.", "Excitations within a partly filled d shell can absorb light far below this gap.", "The remaining notes are on the crystal's structure and ground state.", "r²SCAN+U can choose the wrong magnetic order, or give one to a crystal that really has none."], "values": {"band_gap_eV": 2.76, "gap_type": "indirect", "least_direct_gap_eV": 2.89, "sizes_of_the_largest_moments_within_atomic_spheres_μB": {"V": 1.54}}, "structure": {"cell": {"a": 5.744, "b": 5.838, "c": 8.394}, "sites": [["Zn", "4e", 0, 0.25, 0.6273], ["Al", "4c", 0.25, 0.25, 0.25], ["V", "4a", 0, 0, 0], ["O", "8h", 0, 0.0316, 0.2436], ["O", "8i", 0.2341, 0.25, 0.0213]], "relaxed_in": "r²SCAN+U (U = 1 eV on V)", "starting_structure": "a calculated one from the Alexandria database"}, "ground_state": {"method": "r²SCAN+U", "program": "dft", "energy_above_hull_meV_per_atom": 20, "band_gap_eV": 1.23, "magnetic_order": "antiferromagnetic"}, "run_times": {"this_property": ["HSE06 single point with band energies (28 atoms, 24 k-points, bands at 4 k-points, spin-polarised): 75 s on 16 vCPUs (AMD EPYC)."]}}